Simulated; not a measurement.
{"formula": "NbCoAl", "space_group": "Amm2", "property": "magnetic moments under pressure", "method": {"name": "r²SCAN, from cells of slightly less and more volume with the shape and atoms relaxed, at 0 K", "program": "dft", "known_error": "In our tests of r²SCAN on three strongly magnetic metals, the net moment's fall with pressure was within 12% of the measured one in two of them, but three times too small in YFe₂, and in 29 crystals whose d ln m/d ln V was 1 or more, another meta-GGA found no magnetic order in half, and typically differed by a factor of two in the rest."}, "notes": ["The remaining notes are on the crystal's structure and ground state.", "r²SCAN puts the magnetic metals Cr, Fe and Co too low in energy beside many of their compounds, so one that has been made can seem unstable, most of all where that element is among its competing phases.", "r²SCAN can give a metal moments that are too large, or that the real one lacks, and can choose the wrong order."], "caution": "Some of these results are doubtful; see the notes after them.", "values": {"log_moment_slope_with_log_volume": 5.87, "hydrostatic_bulk_modulus_GPa": 161}, "structure": {"cell": {"a": 7.958, "b": 5.025, "c": 8.43}, "sites": [["Nb", "4c", 0.1759, 0, 0], ["Nb", "4c", 0.2962, 0, 0.3296], ["Co", "2a", 0, 0, 0.4936], ["Co", "2b", 0.5, 0, 0.8268], ["Co", "4d", 0, 0.2412, 0.2509], ["Al", "4c", 0.2392, 0, 0.6723], ["Al", "4e", 0.5, 0.2431, 0.0717]], "relaxed_in": "r²SCAN", "starting_structure": "a calculated one from the Materials Project"}, "ground_state": {"method": "r²SCAN", "program": "dft", "energy_above_hull_meV_per_atom": 112, "magnetic_order": "antiferromagnetic"}, "notes_on_the_results": {"notes": ["With 2% less and more volume (steps of 0.02 in ln V), and the shape and atoms relaxed, in the same magnetic order, the pressure changes by +3.34 and −3.10 GPa, which is a bulk modulus of 161 GPa. Each 1% of volume changes a by 0.37%, b by 0.37% and c by 0.26%.", "The integral of the spin density's size, which is 0.49 μB per atom, changes by −12.74% when squeezed and by +10.74% when stretched, so d ln m/d ln V is 5.87.", "Its elastic constants didn't settle whether the structure is mechanically stable, and these results are for it with its symmetry kept.", "The remaining notes are on the crystal's structure and ground state.", "In its magnetic order, a distortion strains the crystal by up to 0.4% and shifts atoms by up to 0.02 Å, which is averaged out in the structure that is given."]}, "run_times": {"this_property": ["r²SCAN relaxation in a fixed cell, 9 runs (24 atoms, 280 k-points, spin-polarised): from 3.2 min (2 steps) to 6.5 min (4 steps) on 16 vCPUs (Intel Xeon), summing to 45 min."]}}